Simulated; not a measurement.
{"formula": "DyNiSi2", "space_group": "Cmcm", "property": "orbital make-up of the electronic states", "method": {"name": "r²SCAN, with Löwdin's projections of the states", "program": "our DFT code", "known_error": "In our tests on 61 crystals, our DFT code and VASP agreed within 0.05 eV on a centre and 1 point on a share nine times in ten, but another choice of orbitals often changes a share by 10 to 60% of itself, and typically moves a centre by 0.1 eV, or by 0.3 for an early metal's d and 0.7 for a metal's p."}, "notes": ["Our DFT code projects the states on free atoms' orbitals, made orthogonal by Löwdin's method, and our own script averages over energy, so counts and shares are approximate.", "A shell's centre is the mean energy of the middle 80% of its filled states, over all its element's atoms, and its marks are the means around their 10% and 90% points. Its count includes its share of the bonds, so a formally empty shell has one too.", "Energies are from the Fermi level, and states are counted down to −12 eV, or −17 for Dy 5d and Si 3p. A shell may have gaps between its marks, so its centre is a mean and needn't be a level. Weight in a distant band can pull a mark far out, and the centre too.", "Densities of states are of both spins, and are converged to about 5%, except beside narrow peaks and in dips. Those at the Fermi level are averaged over about 0.1 eV, so beside a steep edge they take in its tail.", "The rest of the states lies in shells that aren't named, such as most elements' outer s, or in no orbital, as between the atoms. Most metals' empty p shells aren't projected on, so their neighbours' counts and shares take in part of that weight.", "The d shell of Dy is wide enough to take in part of the neighbours' states, so its weight in the filled states and at the Fermi level can be too high.", "The remaining notes are on the crystal's structure and ground state.", "Dy is calculated as trivalent, with its 4f electrons held in the core, so their moment and levels are left out. Its PAW file is pslibrary's, regenerated with an added f projector that was set by agreement with VASP."], "values": {"filled_shells": {"Dy 5d": {"electrons_per_atom": 2.4, "centre_eV": -3.01, "lower_mark_eV": -8.4, "upper_mark_eV": -0.5}, "Ni 3d": {"electrons_per_atom": 8.9, "centre_eV": -2.7, "lower_mark_eV": -4.3, "upper_mark_eV": -1.4}, "Si 3p": {"electrons_per_atom": 2.9, "centre_eV": -3.84, "lower_mark_eV": -7.8, "upper_mark_eV": -1.1}}, "states_at_the_fermi_level_per_eV_per_atom": 0.34, "mean_states_per_eV_per_atom_in_ranges_from_the_fermi_level": {"−1.5 to 0 eV": 0.48, "−0.3 to 0 eV": 0.36, "0 to 0.3 eV": 0.32, "0 to 1.5 eV": 0.26}, "shares_at_the_fermi_level_percent": {"Dy 5d": 35, "Si 3p": 28, "Ni 3d": 23, "the rest": 13}, "states_at_the_fermi_level_per_eV_per_atom_of_its_element": {"Dy 5d": 0.48, "Ni 3d": 0.32, "Si 3p": 0.19}}, "structure": {"cell": {"a": 3.974, "b": 16.316, "c": 3.954}, "sites": [["Dy", "4c", 0, 0.1063, 0.25], ["Ni", "4c", 0, 0.3221, 0.25], ["Si", "4c", 0, 0.4598, 0.25], ["Si", "4c", 0, 0.7497, 0.25]], "relaxed_in": "r²SCAN", "starting_structure": "a calculated one from the Materials Project"}, "ground_state": {"method": "r²SCAN", "program": "our DFT code", "energy_above_hull_meV_per_atom": 0, "magnetic_order_without_4f_moments": "none"}, "notes_on_the_results": {"notes": ["Within 1.5 eV of the Fermi level the density of states, per eV and atom and averaged over about 0.1 eV, is highest (0.68) at the lower end of that range. Within 1.5 eV of the Fermi level it is lowest (0.17) at +0.65 eV."]}, "run_times": {"this_property": ["Our DFT code, r²SCAN single point with density of states (8 atoms, 9×9×9 k-mesh, 17×17×17 k-mesh for the density of states): 27 s on 16 vCPUs (AMD EPYC)."]}}